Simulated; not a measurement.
{"formula": "Ni2Si", "space_group": "Pnma", "property": "relaxed structure and ground state", "method": {"name": "revPBE", "program": "dft", "in_general": "The crystal is relaxed with density functional theory in a plane-wave PAW code, using revPBE, a GGA functional, with spin. DFT starts from a learned potential's guess (PET-MAD or PET-OMat) where that lies near the starting structure, and from the starting structure too where the guess goes far. A few collinear magnetic orders are tried wherever a moment survives, and the relaxation keeps the starting symmetry unless such an order lowers it. All this is at 0 K, for perfectly ordered crystals, without zero-point energy, spin–orbit coupling, a Hubbard U or long-range dispersion forces."}, "structure": {"cell": {"a": 5.055, "b": 3.751, "c": 7.109}, "sites": [["Ni", "4c", 0.0402, 0.25, 0.2034], ["Ni", "4c", 0.1693, 0.25, 0.5603], ["Si", "4c", 0.2138, 0.25, 0.8852]], "relaxed_in": "revPBE", "starting_structure": "a measured one from the Crystallography Open Database", "before_relaxation": {"space_group": "Pnma", "cell": {"a": 4.99, "b": 3.72, "c": 7.06}, "sites": [["Ni", "4c", 0.042, 0.25, 0.203], ["Ni", "4c", 0.175, 0.25, 0.563], ["Si", "4c", 0.237, 0.25, 0.886]]}}, "values": {"volume_Å3_per_atom": 11.23, "density_g_per_cm3": 7.17, "formation_energy_eV_per_atom": -0.524, "band_gap_eV": 0.0, "magnetic_order": "none"}, "measured": ["Measured at an unlisted temperature: a = 4.990 Å, b = 3.720 Å and c = 7.060 Å (Toman, Acta Crystallographica 5, 329, 1952; COD 2310985). The relaxed volume is 2.9% larger. In the measured cell, the relaxed fractional coordinates put every atom within 0.12 Å of its measured place."], "notes_on_the_results": {"notes": ["Relaxed Ni₂Si: space group Pnma, 12 atoms in the primitive cell, 11.23 Å³ per atom, 7.17 g/cm³", "Neighbours: Ni1 has 5 Si (2 at 2.36, 1 at 2.43 and 2 at 2.59 Å) and 8 Ni at 2.59 to 2.73 Å. Ni2 has 5 Si (1 at 2.32, 3 at 2.33 and 1 at 2.78 Å) and 8 Ni at 2.59 to 2.73 Å. Si has 10 Ni at 2.32 to 2.78 Å. The shortest Si–Si distance is 3.18 Å.", "Formation energy: −0.524 eV per atom, from ferromagnetic fcc Ni (space group Fm-3m) and Si (space group Fd-3m).", "Magnetism: no moments. No lower state came from starting with parallel spins.", "Band gap (revPBE): none, so it is a metal. The density of states at the Fermi level, averaged over about 0.1 eV, is 0.51 per eV per atom."]}, "run_times": {"this_calculation": ["revPBE single point, 5 runs (12 atoms): from 10 s (240 k-points, light settings) to 61 s (240 k-points, spin-polarised, light settings) on 4 vCPUs, summing to 2.1 min.", "revPBE relaxation (12 atoms, 288 k-points, 7 steps): 27 s on 16 vCPUs (AMD EPYC).", "revPBE single point with band energies (12 atoms, 320 k-points, bands at 294 k-points): 8 s on 16 vCPUs (AMD EPYC).", "Together these used 18 vCPU-minutes."]}}